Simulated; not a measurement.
{"step": "Al(CH3)3I* → Al(CH3)3* + I*", "face": "Mo(110)", "about": "Part of a network of reactions for the thermal atomic layer deposition of Mo on itself. The slab was cut from the crystal at rev-vdW-DF2's lattice (a = 3.149 Å), and is 6.7 Å thick, with its lowest 50% of atoms held. In rev-vdW-DF2's tests of this slab with Cl, CO and an adatom, a finer k-mesh than the energies' moved an energy of adsorption by up to 0.03 eV (1.5%), a wider cell (where the site was the same) by 0.02 eV (0.8%), and more held layers by 0.02 eV (0.9%), where the percentages are of those energies' mean size. ", "method": "Plane-wave PAW DFT in our DFT code. rev-vdW-DF2 made the structures and vibrations, from starts that learned potentials proposed, and r²SCAN+rVV10, optB88-vdW and RPBE are single points on those structures. optB88-vdW is close kin to rev-vdW-DF2, so their agreement shows little, and RPBE has no dispersion, so it binds large fragments too weakly. A star marks what is adsorbed. Each fragment is alone in its cell on a clean face, where a film that grows is crowded and rough. Energies are electronic, with no zero-point energy unless they say so. The slab is Mo64, with its lowest 32 atoms held, in a cell of 1.12 nm² by 25 Å, with a dipole correction. Its k-mesh is 2×2 shifted for structures and 3×3 for energies, which are extrapolated from a Gaussian smearing of 0.2 eV. Each energy had a search for lower electronic states. rev-vdW-DF2's also tested for a magnet, and the other methods have spin only where it found one. Wavenumbers are with the slab held still, so by the reduced mass the stretch of a bond to one of its atoms is too low, by up to about half where that atom is much the lighter. Reactants and products are each at their lowest found, and apart, from runs that aren't among those timed here. For a metal complex that any cycle doses, a whole silane, H2, O2, O3 and N2O, that is only among the forms in which it lands from the gas. Atoms count as bonded within 1.22 times the sum of their covalent radii plus 0.1 Å, and hollows of different stacking aren't told apart.", "search": "The learned potential PET-MAD began 18 scans and 40 guesses with the bonds half made, and refined the lowest, which it also tried at 24 other places. Another learned potential climbed from 32 copies of the lowest tops. DFT tried 3 of the lowest paths, and a lower one may exist. Moves between sites and conformers are taken to be faster than the step. One calculator jumped between all these structures, which is the likely cause of any warning on its trajectory's energy.", "known_errors": ["Against 15 barriers of small molecules on Ru, Rh, Ir and NiAl, derived from measurements (three are those of functionals that match molecular beams, one of them RPBE), the mean absolute error was 0.41 eV (46% of the mean size) in rev-vdW-DF2, 0.50 (55%) in r²SCAN+rVV10, 0.35 (39%) in optB88-vdW and 0.16 (18%) in RPBE. On average rev-vdW-DF2 put the 7 from the gas 0.56 eV (77%) too low, the 5 splittings on the surface 0.29 eV (31%) too low and the 3 recombinations 0.28 eV (22%) too high. In rev-vdW-DF2, 29 differences between them of over 0.2 eV (0.87 on average) were 58% off, and 86% had the right sign. So rev-vdW-DF2 missed our pass mark (0.2 eV and 25%, with differences under 50% off and 85% right in sign). RPBE met it. Trends between faces are barely tested. No measured case had a halogen, a precursor or a large ligand, or was on Mo or a silicide.", "In all 26 whole reactions that were checked against tabulated enthalpies (of metal halides, carbonyls and RuO₄), all four methods put the way from the gaseous precursor to the film too far uphill, by a mean 1.6 to 1.9 eV a molecule (47% to 57% of the mean size). Their spread doesn't show this error, and how it's shared among the steps is unknown.", "A random 162 steps were searched again on PET-MAD alone, about three times as hard and from another seed. In rev-vdW-DF2 its top was over 0.1 eV lower (about 14% of a typical barrier) in 24, and that much higher in 11. Only 10 of the lower ones were converged saddles that lead to the products, and those were at most 0.5 eV lower.", "As a test of the program alone, VASP made r²SCAN+rVV10 single points on the same structures for 1099 steps of smaller fragments without spin. Its barriers differed from our DFT code's by a mean 0.004 eV (0.6% of their mean size), and by at most 0.03."], "outcome": "The top is a saddle that was converged on DFT's forces, with a negative curvature along its mode. DFT relaxations from its two sides gave the structures before and after it. Those could stop at 0.05 eV/Å, so either may be a shelf and no true minimum.", "top_above_the_reactants_eV": {"rev-vdW-DF2": 0.06, "r²SCAN+rVV10": 0.06, "optB88-vdW": 0.09, "RPBE": 0.1, "range": "0.04 eV, of values near zero (0.03 eV without RPBE)"}, "reaction_energy_eV": {"rev-vdW-DF2": -1.24, "r²SCAN+rVV10": -1.36, "optB88-vdW": -1.11, "RPBE": -0.99, "range": "0.37 eV, 31% of their mean size (0.25 eV without RPBE)", "signs": "agree"}, "rates": {"about": "By transition-state theory, at kT/h over the highest in free energy of the top and the two sides, with no tunnelling, diffusion or count of equivalent paths. Where two fragments meet, a constant is per site, and is to be multiplied by both coverages. The adsorbate's atoms vibrate harmonically on a rigid slab, with imaginary modes and those under 50 cm⁻¹ raised to that, which understates the entropy of what is loosely bound.", "°C": [200, 300, 400], "forward": {"rev-vdW-DF2_zero_point_change_to_the_top_eV": -0.03, "rev-vdW-DF2_prefactor_over_the_top_at_300_°C_per_s": "8.3e+12", "log10_rate_constant_per_s": {"rev-vdW-DF2": [12.6, 12.7, 12.7], "r²SCAN+rVV10": [12.6, 12.7, 12.7], "optB88-vdW": [12.3, 12.4, 12.5], "RPBE": [12.1, 12.3, 12.4], "range": [0.5, 0.4, 0.3], "range_without_RPBE": [0.3, 0.3, 0.2]}}, "backward": {"rev-vdW-DF2_zero_point_change_to_the_top_eV": -0.04, "rev-vdW-DF2_prefactor_over_the_top_at_300_°C_per_s": "3.3e+14", "log10_rate_constant_per_s": {"rev-vdW-DF2": [1.0, 3.4, 5.1], "r²SCAN+rVV10": [-0.3, 2.4, 4.2], "optB88-vdW": [2.0, 4.3, 5.9], "RPBE": [3.2, 5.3, 6.7], "range": [3.5, 2.9, 2.5], "range_without_RPBE": [2.3, 1.9, 1.7]}}}, "in_rev-vdW-DF2": {"apart": {"Al(CH3)3I*": "I to 3 Mo", "Al(CH3)3*": "Al to 3 Mo; C to 1 Mo (×3)", "I*": "I to 3 Mo"}, "along_the_path": {"before": {"eV_against_the_top_on_the_structures_mesh": -0.05, "parting_Al1–I14_Å": 3.19, "bonded": "I to 3 Mo"}, "top": {"eV_against_the_top_on_the_structures_mesh": 0.0, "parting_Al1–I14_Å": 3.33, "bonded": "C to 1 Mo (×2); I to 3 Mo"}, "after": {"eV_against_the_top_on_the_structures_mesh": -1.65, "parting_Al1–I14_Å": 4.09, "bonded": "Al to 3 Mo; C to 1 Mo; C to 3 Mo; I to 3 Mo"}}, "at_the_top": {"bonds_to_the_slab_Å": {"C2–Mo(s)": [2.68], "C6–Mo(s)": [2.66], "I14–Mo(s)": [2.84, 2.85, 2.85]}, "own_bonds_Å": {"Al1–C2": 1.98, "Al1–C6": 1.98, "Al1–C10": 1.97}, "bader_charge_e": -0.59, "bader_charges_e": {"Al1": 2.21, "C2": -0.78, "C6": -0.79, "C10": -0.71, "I14": -0.45}, "work_function_eV": {"clean": 4.84, "with_it": 4.22}, "d_band_centre_of_the_bonded_atoms_when_clean_eV": -0.21, "largest_move_of_a_slab_atom_Å": 0.13, "wavenumbers_cm-1": "110i 66i 48 60 62 69 77 98 110 140 154 169 173 223 236 482 494 526 561 607 617 637 685 703 1102 1106 1178 1362 1370 1399 1402 1406 1409 2594 2608 2775 2807 2917 2954 2955 2988 3015", "structure_Å": "Al1 0.00 0.00 3.36; C2 -1.67 -0.89 2.78; H3 -1.50 -1.90 2.34; H4 -2.25 -0.24 2.07; H5 -2.41 -1.09 3.58; C6 0.28 1.87 2.77; H7 -0.54 2.20 2.08; H8 1.28 2.03 2.29; H9 0.26 2.64 3.57; C10 0.80 -0.56 5.07; H11 0.80 -1.65 5.22; H12 0.19 -0.12 5.88; H13 1.83 -0.20 5.21; I14 2.58 -1.82 2.29; Mo(s) -1.45 -0.94 0.12; Mo(s) 0.41 1.69 0.12; Mo(s) 4.04 -0.91 0.02; Mo(s) 1.19 -0.84 0.03; Mo(s) 2.21 -3.50 0.02"}}, "notes": ["Past the top further bonds part, to give Al(CH3)2* + CH3* + I*, so the path doesn't end at the equation's products, and any backward rate follows only from detailed balance."], "doubts": ["Some of these results are doubtful; see the notes after them."], "notes_on_the_results": {"doubts": ["Al(CH3)3I* has a pose 1.26 eV lower in rev-vdW-DF2 that counts as broken, though its Al–C distance is only 2.77 Å, so its energy depends on where a bond is taken to end."]}, "run_times": ["a search for a fragment's poses with the learned potential PET-MAD (78 atoms): 471 s on 16 vCPUs (AMD EPYC).", "a search for a step's saddles with the learned potential PET-MAD (78 atoms): 653 s on 16 vCPUs (AMD EPYC).", "rev-vdW-DF2 search for a saddle and its ends in our DFT code, with the learned potential PET-MAD choosing the steps (78 atoms): 14,680 s on 16 vCPUs (Intel Xeon).", "rev-vdW-DF2 relaxation of a slab in our DFT code (64 atoms): 29 s on 16 vCPUs (AMD EPYC).", "rev-vdW-DF2 single point on a slab in our DFT code, with a search for lower electronic states, 3 runs (64 to 78 atoms): 20 to 1,310 s each on 16 vCPUs (AMD EPYC, Intel Xeon).", "r²SCAN+rVV10 single point on a slab in our DFT code, with a search for lower electronic states, 2 runs (64 to 78 atoms): 166 to 434 s each on 16 vCPUs (AMD EPYC, Intel Xeon).", "optB88-vdW single point on a slab in our DFT code, with a search for lower electronic states, 2 runs (64 to 78 atoms): 41 to 94 s each on 16 vCPUs (AMD EPYC).", "RPBE single point on a slab in our DFT code, with a search for lower electronic states, 2 runs (64 to 78 atoms): 45 to 48 s each on 16 vCPUs (AMD EPYC).", "searches for saddles and their ends with a learned potential, and not DFT (78 atoms): 25 s on one shared H100.", "rev-vdW-DF2 force constants of an adsorbate by finite differences in our DFT code, 3 runs (78 atoms): 511 to 1,025 s each on 16 vCPUs (AMD EPYC, Intel Xeon)."]}